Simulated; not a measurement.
{"formula": "ZrVO4", "space_group": "P2/c", "property": "band gap", "method": {"name": "HSE06, without phonons or spin–orbit coupling", "program": "dft", "known_error": "In our tests on seven magnetic oxides of Ti or V, HSE06's gap was 0.9 to 2.2 eV wider than the measured one."}, "notes": ["Whether the gap is direct is judged in the zone of the magnetic cell, which is twice as large as the crystal's primitive cell and folds its bands.", "Excitations within a partly filled d shell can absorb light far below this gap.", "The remaining notes are on the crystal's structure and ground state.", "r²SCAN+U can choose the wrong magnetic order, or give one to a crystal that really has none.", "A U can give moments to a compound with one d electron that really has none, as it does the metal SrVO₃, and VO₂, whose ions really pair."], "structure": {"cell": {"a": 4.865, "b": 5.152, "c": 5.022, "beta": 97}, "sites": [["Zr", "2e", 0, 0.2387, 0.25], ["V", "2f", 0.5, 0.6964, 0.25], ["O", "4g", 0.2376, 0.0811, 0.5959], ["O", "4g", 0.2547, 0.4345, 0.9836]], "relaxed_in": "r²SCAN+U (U = 1 eV on V)", "starting_structure": "a calculated one from the Alexandria database"}, "values": {"band_gap_eV": 2.93, "gap_type": "indirect", "least_direct_gap_eV": 3.01, "sizes_of_the_largest_moments_within_atomic_spheres_μB": {"V": 0.77}}, "ground_state": {"method": "r²SCAN+U", "program": "dft", "energy_above_hull_meV_per_atom": 2, "band_gap_eV": 1.36, "magnetic_order": "antiferromagnetic"}, "run_times": {"this_property": ["HSE06 single point with band energies (24 atoms, 36 k-points, bands at 3 k-points, spin-polarised): 4.7 min on 16 vCPUs (AMD EPYC)."]}}